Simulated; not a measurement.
{"molecule": "GaCl3(NHMe2)", "what": "The cross section and rate for the ionisation of trichloro(dimethylamine)gallium by electrons, with its polarisability, in the gas", "formula": "C2H7Cl3GaN", "ligands": {"NHMe2": "dimethylamine"}, "about": "Each species is calculated as one molecule in vacuum, in its lowest form found. Molecules are chosen to fill series, and some have never been made.", "series": ["The ions of MCl3(NHMe2), in the gas", "The ions of Ga(NHMe2)X3, in the gas", "The ions of GaCl3L (L neutral), in the gas"], "method": {"structure": "The lowest form found of the neutral, a singlet, from starts that the learned potential OrbMol-v2 proposed. It was relaxed in ωB97X-D3(BJ), in PySCF.", "cross_section": "The binary-encounter-Bethe (BEB) model of Kim and Rudd (Phys. Rev. A 50, 3954), a formula with no fitted constant, on the binding and kinetic energies of Hartree–Fock orbitals from PySCF 2.15.1. Those are in def2-TZVP. The level with the largest share (93%) of the orbital that ωB97X-D3(BJ)'s ion lacks is moved to ωB97M-V's vertical ionisation energy, as is any that lies above that, and the others keep Hartree–Fock's energies, which are often too deep. The rates depend strongly on those levels, so they're rougher than the peak. It's the total over all the ions that a collision gives, but leaves out excitation followed by autoionisation. Orbitals of like energies are listed together. Atoms beyond Ne have that basis uncontracted, and SBKJC core potentials, after Huo and Kim (Chem. Phys. Lett. 319, 576). Ionisation from those cores is left out.", "on_G₀W₀'s_levels": "The same sum, on ωB97X-D3(BJ)'s orbitals in that basis, with their binding energies from PySCF's G₀W₀ (density-fitted, by analytic continuation), and with no level moved. Each estimates a band of the photoelectron spectrum, without spin–orbit coupling, though beyond about 20 eV a real band often breaks up into satellites. Levels that DFT puts deeper than 40 eV only keep DFT's energies, and are marked so. A level's make-up is Löwdin's, in the free atoms' orbitals.", "dipole_and_polarisability": "ωB97M-V without its VV10 term, in PySCF, with all electrons in x2c-TZVPPall and diffuse functions. The polarisability is the electronic part alone, from the dipole in small static fields."}, "checks_against_measurements": ["On 13 measured peak cross sections of main-group molecules (etchants, CO2 and halides of Si, Ga, Ge and Sn), BEB on Hartree–Fock's levels is off by a mean of 1.54 Å² (20.6%), and it misses the limits that were set beforehand (20% in values, 50% in their differences, and 85% of those with the right sign). Its mean signed error is -9.8%, and its largest is 3.71 Å². Its differences between related molecules are 38% off, and 10 of the 11 that are clearly not zero have the right sign. On those 13, BEB on G₀W₀'s levels is off by 22.7%, and misses the limits too. On 7 more (alcohols, oxides of nitrogen and C2H2), which are too few to judge, the two are off by 12.5% and 20.6%, or 16.1% and 19.5% with a rough value for SiMe4.", "The rates, and the cross sections away from the peak, aren't checked.", "On 240 measured photoelectron bands up to 20 eV, of 50 small closed-shell molecules with no metal (matched in order), G₀W₀ is off by a mean of 0.24 eV (1.6%) and at most 1.0 eV, which passes the limit of 3% that was set beforehand. On 58 measured first bands of closed shells, many with heavy atoms, G₀W₀ is off by a mean of 0.15 eV (1.3%) and at most 0.5 eV, which passes the limit of 3% that was set beforehand. Radicals' aren't checked.", "On 16 measured polarisabilities (of hydrides, halides, three metallocenes and OsO4), ωB97M-V is off by a mean of 0.31 Å³ (3.6%), which passes the limit of 6% that was set beforehand, as do its trends. It had no case like this one, so this counts as unchecked."], "vertical_ionisation_energy_eV": {"ωB97M-V": 10.91, "PBE0-D3(BJ)": 10.37, "r²SCAN-D4": 10.08, "B2GP-PLYP-D3(BJ)": 10.71, "CCSD(T)": 10.99}, "Hartree–Fock_orbitals_[binding_eV,kinetic_eV,electrons]": [[11.8, 24.0, 2, "moved to the ionisation energy"], [12.0, 26.2, 4], [12.3, 26.3, 4], [12.3, 29.0, 2], [13.6, 24.7, 2], [13.6, 27.8, 2], [13.7, 31.5, 2], [15.6, 32.1, 4], [16.2, 24.9, 2], [16.4, 27.7, 2], [18.0, 35.6, 2], [19.2, 30.0, 2], [20.3, 32.7, 2], [25.2, 39.0, 2], [27.4, 38.0, 2], [28.5, 29.5, 4], [29.1, 22.9, 2], [33.3, 339.8, 10], [35.3, 64.1, 2], [124.4, 166.7, 6], [180.3, 88.5, 2], [307.5, 435.9, 4], [426.1, 601.9, 2]], "BEB_cross_section_Å²": {"12 eV": 0.136, "15 eV": 2.09, "20 eV": 6.3, "30 eV": 12.5, "50 eV": 17.7, "70 eV": 18.9, "100 eV": 18.5, "200 eV": 14.8, "500 eV": 8.83, "1000 eV": 5.42}, "its_peak": {"eV": 76, "Å²": 19.0}, "BEB_rate_coefficient_for_Maxwellian_electrons_m³_per_s": {"kT = 2 eV": {"value": 2.8e-16, "with_the_methods'_highest_and_lowest_ionisation_energies": [2.7e-16, 3.3e-16]}, "kT = 3 eV": {"value": 2.8e-15, "with_the_methods'_highest_and_lowest_ionisation_energies": [2.8e-15, 3.1e-15]}, "kT = 5 eV": {"value": 2.2e-14, "with_the_methods'_highest_and_lowest_ionisation_energies": [2.1e-14, 2.3e-14]}, "kT = 10 eV": {"value": 1.2e-13, "with_the_methods'_highest_and_lowest_ionisation_energies": [1.2e-13, 1.3e-13]}}, "on_G₀W₀'s_levels": {"G₀W₀_levels_[binding_eV,kinetic_eV,electrons,make-up]": [[11.1, 24.3, 2, "100% Cl 3p"], [11.4, 28.2, 6, "94% Cl 3p"], [11.5, 27.2, 2, "98% Cl 3p"], [11.5, 30.9, 2, "86% Cl 3p"], [12.7, 33.3, 2, "41% Cl 3p, 22% N 2p"], [12.8, 26.5, 4, "80% Cl 3p"], [14.8, 32.7, 4, "48% C 2p, 34% H 1s"], [15.3, 25.1, 2, "43% Cl 3p"], [15.5, 28.3, 2, "60% C 2p, 36% H 1s"], [16.8, 37.1, 2, "45% C 2p, 32% N 2p"], [17.7, 30.4, 2, "35% C 2p, 29% N 2p"], [18.7, 34.1, 2, "39% N 2p, 30% C 2p"], [22.8, 42.3, 2, "35% H 1s, 28% C 2s"], [24.1, 82.1, 4, "65% Cl 3s"], [24.3, 47.5, 2, "42% C 2s, 27% H 1s"], [24.7, 88.3, 2, "64% Cl 3s, 20% Ga 3d"], [27.0, 351.3, 4, "99% Ga 3d"], [27.1, 277.3, 6, "80% Ga 3d"], [30.5, 50.4, 2, "49% N 2s"], [106.3, 165.5, 6, "100% Ga 3p", "DFT's"], [157.1, 87.8, 2, "99% Ga 3s", "DFT's"], [281.4, 435.5, 4, "99% C 1s", "DFT's"], [394.9, 601.4, 2, "100% N 1s", "DFT's"]], "BEB_cross_section_Å²": {"12 eV": 0.408, "15 eV": 2.88, "20 eV": 7.69, "30 eV": 14.4, "50 eV": 19.8, "70 eV": 20.9, "100 eV": 20.3, "200 eV": 16.2, "500 eV": 9.71, "1000 eV": 5.97}, "its_peak": {"eV": 73, "Å²": 20.9}, "BEB_rate_coefficient_for_Maxwellian_electrons_m³_per_s": {"kT = 2 eV": 3.9e-16, "kT = 3 eV": 3.7e-15, "kT = 5 eV": 2.7e-14, "kT = 10 eV": 1.4e-13}, "agreement": "Its first level, at 11.10 eV, is 2% above ωB97M-V's vertical ionisation energy without its spin–orbit shift. Its peak is 10% above that on Hartree–Fock's levels, and its rate at kT = 3 eV is 31% above theirs."}, "in_ωB97M-V": {"dipole_moment_D": 6.54, "mean_polarisability_Å³": 15.3}, "atoms_in_ωB97X-D3(BJ)_Å": "Ga 0.000 0.000 0.000; Cl 0.036 -0.824 -1.991; Cl -0.404 -1.392 1.596; Cl -0.939 1.929 0.216; C 2.447 1.474 -0.643; N 1.971 0.449 0.313; C 2.811 -0.769 0.293; H 1.815 2.367 -0.558; H 3.498 1.734 -0.443; H 2.355 1.069 -1.660; H 1.993 0.845 1.251; H 2.439 -1.475 1.047; H 3.864 -0.518 0.496; H 2.728 -1.231 -0.699", "run_times": ["ωB97X-D3(BJ) relaxations of a neutral species, with its vibrations, and its single points in four functionals and with spin–orbit coupling, and its ions at that structure, its Hartree–Fock orbitals and its dipole in small fields, in PySCF (14 atoms): 736 s on 8 vCPUs (AMD EPYC).", "ωB97X-D3(BJ) single points of a neutral and its cation, with the neutral's Hartree–Fock orbitals and G0W0 levels, in PySCF (14 atoms): 212 s on 8 vCPUs (AMD EPYC)."]}